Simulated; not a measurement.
{"formula": "FeZnSb2", "space_group": "P-3m1", "property": "optical response and colour of a metal", "method": {"name": "r²SCAN", "program": "dft", "known_error": "In our tests on 21 metals, its reflectance near 633 nm missed the measured one by 4 percentage points in the median, but by 19 to 28 in copper, TiN and AuAl₂, and in an earlier test by 38 in VN."}, "notes": ["The spectrum is that of independent particles, without local fields or spin–orbit coupling. The free electrons' damping isn't calculated, but taken as 0.1 eV. The transitions between bands are smeared by 0.1 eV, and their lifetimes, which would smooth peaks and dips, are left out.", "A reflectance is a flat surface's at normal incidence, and the colour is that of its mirror reflection in daylight. They and ε are means over polarisations. The film is free-standing and has that mean ε, and the sunlight is AM1.5G. The sphere is far smaller than the wavelength, and a value for a range is a mean over photon energy.", "These are the figures of the magnetic order that is given, and can change much with that order. The plasma energy and colour can be far off if the moments are false. Its magnetic order, with its orbitals, has less symmetry than the structure, and so adds to any difference between polarisations. Domains, or warmth, would average that part out.", "The lowest plasmon is taken as the first energy at which ε₁ rises through zero with an ε₂ under 2, or under 5 if that zero is sharp. The strongest peak of energy loss can lie far higher. Over 8 eV ε₁ often grazes zero, so the plasmon can be many eV wide, and another zero could have counted. Its energy hasn't been tested against measurement.", "The remaining notes are on the crystal's structure and ground state.", "r²SCAN puts the magnetic metals Cr, Fe and Co too low in energy beside many of their compounds, so one that has been made can seem unstable, most of all where that element is among its competing phases.", "A non-collinear magnetic order, of which none was calculated, may be lower.", "r²SCAN can give a metal moments that are too large, or that the real one lacks, and can choose the wrong order."], "caution": "The crystal's structure or ground state is in some doubt; see the notes after the results.", "structure": {"cell": {"a": 4.291, "c": 5.183}, "sites": [["Fe", "1a", 0, 0, 0], ["Zn", "1b", 0, 0, 0.5], ["Sb", "2d", "1/3", "2/3", 0.2156]], "relaxed_in": "r²SCAN", "starting_structure": "a calculated one from the Materials Project"}, "values": {"unscreened_plasma_energy_of_free_electrons_eV": 3.91, "polarisation_of_plasmon_and_onset": "across c", "lowest_plasmon_eV": 15.94, "interband_onset_eV": null, "reflectance_percent": {"450 nm": 57, "550 nm": 57, "633 nm": 59, "650 nm": 59}, "permittivity_at_633_nm": {"ε1": -2.2, "ε2": 25}, "interband_ε2": {"0.5 eV": 64, "0.75 eV": 43, "1 eV": 37, "1.25 eV": 37, "1.5 eV": 33, "2 eV": 25, "3 eV": 17, "5 eV": 7.4}, "plasmonic_quality_−ε1/ε2_at_633_nm": 0.09, "colour_CIELAB": {"L*": 81, "a*": 1, "b*": 1, "C*": 1}, "sunlight_absorbed_by_an_opaque_piece_percent": 39, "daylight_through_a_10_nm_film_percent": 18, "width_of_hyperbolic_range_eV": null, "absorption_of_a_small_sphere_in_water_um2_per_um3": {"400 to 700 nm": 12, "700 to 1350 nm": 4.1}, "mean_interband_ε2_from_800_to_2500_nm": 40}, "ground_state": {"method": "r²SCAN", "program": "dft", "energy_above_hull_meV_per_atom": 150, "magnetic_order": "antiferromagnetic"}, "notes_on_the_results": {"notes": ["The free electrons' plasma energy is 3.91 eV (4.2 across c and 3.3 along c). The plasmon is given for light polarised across c, where the crystal conducts best. With the transitions between bands, the lowest plasmon lies at 15.94 eV, where that polarisation's ε₁ rises through zero and ε₂, with the free electrons' part, is 0.44.", "For light polarised across c, the ε₂ of the transitions between bands is already over 1 at 0.3 eV, the lowest energy that is looked at, so no onset is given. A clear window, in which it stays under 1 just above the plasmon, is looked for only where the plasmon lies under 5 eV.", "At 633 nm, by axis, ε is −4.0 + 26i across c and 1.4 + 24i along c. Depending on the polarisation, the reflectance runs from 57 to 60%, a contrast of 4 points by the unrounded values.", "The absorption of a small sphere of it in water has no strong, clear peak between 0.5 and 5 eV, but rises to 67 μm² per μm³ by 5 eV. The sphere's plasmon needs ε₁ near −3.5 and a small ε₂.", "From 0.56 eV to 2.52 eV, ε₁ is negative for one polarisation and positive for another, and that is the widest of several such stretches. But to count as hyperbolic it has to be larger in size than ε₂ in both, and no such range is 0.05 eV wide. Within that stretch it comes nearest at 1.00 eV, where ε is −6.5 + 40i across c and 12 + 36i along c.", "The order of its spins splits polarisations that the structure makes alike, so its contrast between polarisations and any hyperbolic range may owe something to that order, and aren't given as values.", "The remaining notes are on the crystal's structure and ground state.", "In its magnetic order, a distortion strains the crystal by up to 0.8%, which is averaged out in the structure that is given."]}, "run_times": {"this_property": ["r²SCAN single point with independent-particle optics (8 atoms, 2,048 k-points, 118 bands, k·p interpolation between the k-points, spin-polarised): 3.4 min on 16 vCPUs (AMD EPYC)."]}}